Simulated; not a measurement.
{"formula": "NiTiO3", "space_group": "R-3", "property": "the phonon spectrum, its stability, and the vibrational entropy and zero-point energy", "method": {"name": "harmonic phonons, starting from the crystal as relaxed in r²SCAN+U (U = 2.4 eV on Ni and 1.4 eV on Ti)", "program": "dft", "settings": {"functional": "PBEsol"}, "run_in": "PBEsol", "as_run": ["The crystal was first relaxed again in that method, from 10.12 to 9.77 Å³ per atom. Its largest moment there is 1.44 μB, where r²SCAN+U gave 1.69.", "The LO–TO splitting is from Born charges and ε∞ found by perturbation theory with PBEsol."], "by_quantity": ["standard entropy: PBEsol, harmonic, at 298 K, on the crystal relaxed again in that", "heat capacity: PBEsol, harmonic, at constant volume, at 298 K, on the crystal relaxed again in that", "highest phonon at Γ without LO–TO splitting: PBEsol, harmonic, on the crystal relaxed again in that"], "in_general": "Force constants come from frozen waves, after relaxing the crystal again if the functional is another, and the LO–TO splitting from Born charges. Anharmonicity is left out, so a structure that heat keeps stable can have imaginary modes. Soft modes depend strongly on the cell, and therefore on the functional. Nine in ten simple crystals' entropies lie within 6% of measured ones (76 tests; CRC Handbook; Robie and Hemingway, 1995). The DFT code gives the forces and Born charges. Our own scripts find the force constants and frequencies at the calculated wavevectors. phonopy interpolates between them, and the scripts sum over its modes."}, "notes": ["Dispersion: every mode's frequency in cm⁻¹ along three lines from Γ, in the reciprocal axes of the conventional cell, up to the wave that doubles the primitive cell. A point with * is interpolated. At ζ = 0 the modes have the field of a long wave along that line. On a superlattice under 10 Å across, a low mode with * can be off by half or more, as one was in HfVGe."], "values": {"has_no_imaginary_phonon_by_PBEsol": true, "lowest_optical_phonon_at_Γ_(negative_if_imaginary)_by_PBEsol_in_cm⁻¹": 198, "highest_phonon_at_Γ_without_the_LO_shift_by_PBEsol_in_cm⁻¹": 653, "lowest_phonon_among_the_waves_that_double_the_cell_(negative_if_imaginary)_by_PBEsol_in_cm⁻¹": 118, "most_imaginary_phonon_(negative_or_0_if_there_is_none)_by_PBEsol_in_cm⁻¹": 0, "top_of_the_phonon_spectrum_by_PBEsol_in_cm⁻¹": 689, "mean_phonon_frequency_by_PBEsol_in_cm⁻¹": 361, "ratio_of_the_lowest_phonon_gap's_upper_edge_to_its_lower_(1_if_there_is_no_gap)_by_PBEsol": 1.02, "zero-point_energy_by_PBEsol_in_meV_per_atom": 67.1, "vibrational_entropy_at_298_K_by_PBEsol_in_J/(K·mol_of_atoms)": 17.1, "harmonic_heat_capacity_at_298_K_by_PBEsol_in_J/(K·mol_of_atoms)": 19.2}, "structure": {"cell": {"a": 5.042, "c": 13.797}, "sites": [["Ni", "6c", 0, 0, 0.1496], ["Ti", "6c", 0, 0, 0.356], ["O", "18f", 0.0157, 0.7015, 0.2533]], "relaxed_in": "r²SCAN+U (U = 2.4 eV on Ni and 1.4 eV on Ti)", "starting_structure": "a measured one from the Crystallography Open Database"}, "notes_on_the_results": {"notes": ["Harmonic phonons with PBEsol, by frozen waves at 4 distinct wavevectors, interpolated by phonopy from a superlattice that is at least 9 Å across. The crystal was first relaxed again in that method, from 10.12 to 9.77 Å³ per atom. Its largest moment there is 1.44 μB, where r²SCAN+U gave 1.69. The LO–TO splitting is from Born charges and ε∞ found by perturbation theory with PBEsol.", "Structure in PBEsol: {\"group\": \"R-3\", \"cell\": {\"a\": 4.999, \"c\": 13.546}, \"sites\": [[\"Ni\", \"6c\", 0, 0, 0.1518], [\"Ti\", \"6c\", 0, 0, 0.3556], [\"O\", \"18f\", 0.01, 0.697, 0.252]]} Neighbours: Ni has 6 O (3 at 2.01 and 3 at 2.05 Å) [NiO₆ octahedron, angles 81 to 99°]. Ti has 6 O (3 at 1.88 and 3 at 2.08 Å) [TiO₆ octahedron, uneven bonds, angles 80 to 103°]. O has 2 Ti at 1.88 and 2.08 Å and 2 Ni at 2.01 and 2.05 Å. The shortest Ni–Ti distance is 2.76 Å, Ni–Ni 2.91 Å and Ti–Ti 2.95 Å.", "Stability: no mode is imaginary at the wavevectors that were calculated, and the interpolation finds none between them, though it can miss a weak instability to a uniform strain.", "At Γ the optical modes are at 198, 221, 230 (×2), 232 (×2), 273, 283 (×2), 308 (×2), 336 (×2), 344, 382, 412 (×2), 438 (×2), 462, 469, 526 (×2), 586 (×2), 632 and 653 cm⁻¹. That is without the field of a longitudinal wave, with which the highest is 674 cm⁻¹. The whole spectrum's top is 689 cm⁻¹.", "On the zone's boundary, where a wave doubles the cell, the lowest mode at each point is 118 cm⁻¹ at q = (1/2, 0, 1/2), 127 cm⁻¹ at q = (0, 1/2, 1) and 142 cm⁻¹ at q = (0, 0, 3/2). The softest has 75% of its kinetic energy on Ti, 14% on O and 10% on Ni, and moves the atoms mostly perpendicular to c. Ti moves furthest. Here q is in the reciprocal axes of the conventional cell.", "Branches, with each element's share of their kinetic energy: 18 from 0 to 382 cm⁻¹ (42% O, 32% Ni, 26% Ti); 4 from 389 to 452 cm⁻¹ (91% O); 8 from 462 to 689 cm⁻¹ (86% O, 13% Ti). The widest gap between them spans 10 cm⁻¹. The lowest gap runs from 382 to 389 cm⁻¹, and the frequency of its upper edge is 1.02 times that of its lower edge.", "The mean frequency is 361 cm⁻¹. By element it is 220 for Ni, 301 for Ti and 428 for O. At 298 K the root-mean-square displacement along one axis, averaged over all directions, is 0.064 Å for Ni, 0.065 Å for Ti and 0.072 Å for O. On a superlattice under 10 Å across they may be off by 5% or more, since it has few of the long waves on which they rest.", "The zero-point energy is 67.1 meV per atom, and the vibrational free energy, with it, is 45 meV per atom at 298 K, −34 at 600 K and −194 at 1000 K. At 298 K the entropy is 17.1 and the heat capacity at constant volume 19.2 J/(K·mol of atoms), which is 77% of 3R. These leave out anharmonicity, thermal expansion and the spins' part.", "Along (ζ, 0, 0), ζ = 0: 0 (×3), 198, 221, 230, 232 (×2), 238, 273, 283 (×2), 308, 336 (×2), 344, 361, 382, 412, 438 (×2), 452, 462, 469, 526, 586 (×2), 632, 653, 674; ζ = 3/4*: 106, 127, 168, 175, 183, 193, 216, 228, 251, 272, 289, 295, 309, 320, 336, 349, 358, 373, 402, 415, 434, 441, 473, 515, 537, 544, 591, 605, 638, 686; ζ = 3/2: 127, 141, 158, 174, 192, 192, 202, 215, 258, 268, 268, 295, 319, 328, 330, 346, 362, 374, 400, 420, 434, 451, 471, 481, 556, 565, 572, 626, 652, 659.", "Along (ζ, ζ, 0), ζ = 0: as above; ζ = 1/3*: 122, 151, 156, 161, 183, 201, 204, 226, 271, 274, 285, 291, 300, 321, 332, 347, 362, 367, 403, 412, 432, 444, 468, 472, 537, 559, 611, 631, 659, 664; ζ = 1/2: 127, 141, 158, 174, 192, 192, 202, 215, 258, 268, 268, 295, 319, 328, 330, 346, 362, 374, 400, 420, 434, 451, 471, 481, 556, 565, 572, 626, 652, 659.", "Along (0, 0, ζ), ζ = 0: 0 (×3), 198, 221, 230 (×2), 232 (×2), 283 (×2), 305, 308 (×2), 336 (×2), 363, 382, 412 (×2), 438 (×2), 462, 526 (×2), 548, 586 (×2), 653, 672; ζ = 3/4*: 75 (×2), 130, 194, 196 (×2), 208, 241 (×2), 289, 299 (×2), 306 (×2), 347 (×2), 359, 376, 398 (×2), 442 (×2), 470, 534 (×2), 556, 581 (×2), 636, 684; ζ = 3/2: 142 (×2), 143 (×2), 182, 193, 221, 241 (×2), 249, 308 (×2), 312 (×2), 353 (×2), 361, 364, 389 (×2), 442 (×2), 478, 544 (×2), 563, 573 (×2), 625, 689."]}, "run_times": {"this_calculation": ["PBEsol single point (20 atoms, 49 k-points, spin-polarised): 20 s on 4 vCPUs (Intel Xeon).", "PBEsol single point, 50 runs (spin-polarised): from 8 s (20 atoms, 242 k-points) to 8.4 min (40 atoms, 162 k-points) on 16 vCPUs, summing to 2.5 h.", "PBEsol relaxation (20 atoms, 108 k-points, spin-polarised, 7 steps): 58 s on 16 vCPUs (Intel Xeon).", "PBEsol single point with band energies, 2 runs (20 atoms, 242 k-points, spin-polarised): 13 s (bands at 69 k-points) and 33 s (bands at 119 k-points) on 16 vCPUs.", "PBEsol DFPT permittivity and Born charges with their ground state (20 atoms, 196 k-points, 256-point k-mesh for the field's response in a reduced basis, spin-polarised): 15 min on 16 vCPUs (Intel Xeon).", "phonopy, phonon spectrum and thermal properties from given force constants (10 atoms): 7 s on 4 vCPUs (AMD EPYC).", "phonopy, phonon dispersion from given force constants (10 atoms): 2 s on 4 vCPUs (AMD EPYC).", "Together these used 44 vCPU-hours."]}}